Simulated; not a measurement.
{"formula": "Ba2ScMoO6", "space_group": "I4/mmm", "property": "orbital make-up of the electronic states", "method": {"name": "r²SCAN+U (U = 2.7 eV on Mo), with Löwdin's projections of the states", "program": "our DFT code", "known_error": "In our tests on eleven compounds of Cr to Ni, VASP's U, which acts on other orbitals than our DFT code's, gave the d states 1 to 9 points more of the valence edge, in one made the lowest empty state another band's, and moved the d states' centre up by up to 0.4 eV and the anion's p down by up to 0.6 in the five where those were compared, while another choice of orbitals often changes a share by 10 to 60% of itself."}, "notes": ["Our DFT code projects the states on free atoms' orbitals, made orthogonal by Löwdin's method, and our own script averages over energy, so counts and shares are approximate.", "A shell's centre is the mean energy of the middle 80% of its filled states, over all its element's atoms, and its marks are the means around their 10% and 90% points. Its count includes its share of the bonds, so a formally empty shell has one too.", "What a shell has below the lowest energy that is counted, as in the 2s bands of N, O and F, is left out, so its count can be short.", "Energies are from the valence-band top, and states are counted down to −12 eV, or −17 for Ba 5p. A shell may have gaps between its marks, so its centre is a mean and needn't be a level. Weight in a distant band can pull a mark far out, and the centre too.", "The U lowers the filled states of the shell that it acts on and raises the empty ones, so these figures depend on its size.", "The shares of the highest filled and the lowest empty state are means over any states that are degenerate with them. Those within 0.3 eV can differ, since a flatter band nearby can outweigh that state.", "The rest of the states lies in shells that aren't named, such as most elements' outer s, or in no orbital, as between the atoms. Most metals' empty p shells aren't projected on, so their neighbours' counts and shares take in part of that weight.", "The empty d shell of Ba is projected on for the shares, and not for the counts.", "The d shells of Ba and Sc are wide enough to take in part of the neighbours' states, so their weight in the filled states can be too high.", "These states are calculated without spin–orbit coupling, which would split Ba 5p.", "The remaining notes are on the crystal's structure and ground state.", "The gap in r²SCAN+U may be too narrow, but a U on Mo or W can also open a gap in a crystal that is really a metal.", "r²SCAN+U can choose the wrong magnetic order, or give one to a crystal that really has none.", "A U can give moments to a compound with one d electron that really has none, as it does the metal SrVO₃, and VO₂, whose ions really pair."], "caution": "The crystal's structure or ground state is in some doubt; see the notes after the results.", "structure": {"cell": {"a": 5.835, "c": 8.094}, "sites": [["Ba", "4d", 0, 0.5, 0.25], ["Sc", "2a", 0, 0, 0], ["Mo", "2b", 0, 0, 0.5], ["O", "4e", 0, 0, 0.264], ["O", "8h", 0.2548, 0.2548, 0]], "relaxed_in": "r²SCAN+U (U = 2.7 eV on Mo)", "starting_structure": "a calculated one from the Alexandria database"}, "values": {"filled_shells": {"Ba 5p": {"electrons_per_atom": 5.9, "centre_eV": -11.92, "lower_mark_eV": -12.2, "upper_mark_eV": -10.6}, "Sc 3d": {"electrons_per_atom": 1.2, "centre_eV": -3.94, "lower_mark_eV": -5.8, "upper_mark_eV": -2.3}, "Mo 4d": {"electrons_per_atom": 3.5, "centre_eV": -4.87, "lower_mark_eV": -6.1, "upper_mark_eV": -1.1}, "O 2p": {"electrons_per_atom": 5.0, "centre_eV": -3.45, "lower_mark_eV": -5.5, "upper_mark_eV": -2.0}}, "shares_within_0.3_eV_of_the_valence_band_top_percent": {"O 2p": 46, "Mo 4d": 44, "Ba 5d": 4, "Sc 3d": 3, "the rest": 3}, "shares_within_0.3_eV_of_the_conduction_band_bottom_percent": {"Mo 4d": 61, "Sc 3d": 17, "O 2p": 15, "Ba 5d": 5, "the rest": 2}, "shares_of_the_highest_filled_state_percent": {"O 2p": 53, "Mo 4d": 40, "Sc 3d": 3, "Ba 5d": 1, "the rest": 3}, "shares_of_the_lowest_empty_state_percent": {"Mo 4d": 61, "Sc 3d": 19, "O 2p": 12, "Ba 5d": 5, "the rest": 2}}, "ground_state": {"method": "r²SCAN+U", "program": "our DFT code", "energy_above_hull_meV_per_atom": 0, "magnetic_order": "antiferromagnetic"}, "notes_on_the_results": {"notes": ["The highest energy at which Ba 5p holds most of the states is −11.57 eV, and the next band begins 4.85 eV above that.", "The remaining notes are on the crystal's structure and ground state.", "The electrons with a U may settle in several states, and this is the lowest that a search found in this cell."]}, "run_times": {"this_property": ["Our DFT code, r²SCAN+U single point with density of states, 2 runs (20 atoms, 100 k-points, 700-point k-mesh for the density of states, spin-polarised): 68 to 80 s each on 16 vCPUs (AMD EPYC).", "Of these, the runs added for the analysis of the shells (methods run: r²SCAN+U) used 18 vCPU-minutes.", "Of these, the runs added for the analysis of the band edges (methods run: r²SCAN+U) used 21 vCPU-minutes.", "A calculation may also rest on runs that weren't added for it."]}}